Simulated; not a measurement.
{"formula": "Ca3Ce2PuN6", "space_group": "C2/m", "property": "relaxed structure and formation energy", "method": {"name": "r²SCAN", "program": "dft", "known_error": "On compounds of Pa to Cm in our tests, with or without rVV10, it missed over 50 measured formation enthalpies by 0.07 to 0.08 eV per atom and 147 volumes by 2.2% on average."}, "notes": ["A learned potential took the relaxation's first steps, and DFT finished it. No distortion of lower symmetry was looked for, except any that an order of spins or orbitals brings, so the crystal may be unstable against one.", "The values with spin–orbit coupling rest on a further run, with no atom moved and the spins started along c. All the others leave it out. With Pa to Cm we haven't tested the coupling's effect on the formation energy against measurement, and it can differ much between functionals and between programs.", "The hull is built from a list of measured and predicted phases of these elements, in the same method. Most of those were relaxed by a learned potential and then loosely by DFT, which in a few left the potential's cell as it was.", "In our tests the cohesive energies of Th to Cm missed by up to 1 eV per atom.", "The density takes Pu's mass number as 244.", "A label such as Ca1 counts that element's sites, in the structure's order.", "The formation energy is relative to fcc Ca, fcc Ce, distorted δ-Pu (not its usual form, antiferromagnetic in r²SCAN, unlike the real metal) and N₂ molecules.", "Our list of phases has no other structure of this formula, so none was compared.", "A partly filled 5f shell has several states in r²SCAN, and a calculation can end in one that is up to 0.1 eV per atom above the lowest, with another gap and another ranking of the magnetic orders.", "The moments on plutonium are the spins alone, without the orbital moment, which opposes the spin and is usually as large or larger. The real moments on plutonium, and their order, may be quite different, or they may vanish.", "Plutonium has no stable isotope, so this crystal is radioactive.", "With spin–orbit coupling a gap in r²SCAN is usually too narrow, so it needn't be nearer the real one than the gap without.", "r²SCAN can choose the wrong magnetic order, or give one to a crystal that really has none."], "caution": "Some of these results are doubtful; see the notes after them.", "values": {"formation_energy_eV_per_atom": -1.497, "energy_above_hull_meV_per_atom": 0, "cohesive_energy_eV_per_atom": 5.34, "band_gap_eV": 0.78, "gap_is_direct": false, "least_direct_gap_eV": 0.82, "density_g_per_cm3": 6.51, "volume_Å3_per_atom": 15.5, "magnetic_order": "ferromagnetic", "kind_of_order_is_decided_in_this_method": false, "net_moment_μB_per_formula_unit": 4.0, "formation_energy_with_spin_orbit_eV_per_atom": -1.514, "band_gap_with_spin_orbit_eV": 0.64, "dimensions_of_bonding": 3, "is_polar": false, "nearest_neighbours_Å": {"Pu–N": 2.34, "Ce–N": 2.41, "Ca–N": 2.57}, "neighbours": {"Ca1": "6 N (4 at 2.58 and 2 at 2.65 Å) [CaN₆ octahedron, angles 86 to 94°]", "Ca2": "6 N (2 at 2.57, 2 at 2.58 and 2 at 2.60 Å) [CaN₆ octahedron, angles 85 to 95°]", "Ce": "6 N (4 at 2.41 and 2 at 2.43 Å), 6 Ca (2 at 3.50 and 4 at 3.51 Å), 3 Ce (2 at 3.53 and 1 at 3.57 Å) and 3 Pu (1 at 3.53 and 2 at 3.55 Å) [CeN₆ octahedron, angles 83 to 96°]", "Pu": "6 N (2 at 2.34 and 4 at 2.39 Å), 6 Ca (4 at 3.50 and 2 at 3.51 Å) and 6 Ce (2 at 3.53 and 4 at 3.55 Å) [PuN₆ octahedron, angles 85 to 95°]", "N1": "1 Pu at 2.34 Å, 2 Ce at 2.43 Å and 3 Ca (2 at 2.58 and 1 at 2.65 Å)", "N2": "1 Pu at 2.39 Å, 2 Ce at 2.41 Å and 3 Ca (1 at 2.57, 1 at 2.58 and 1 at 2.60 Å)"}, "shortest_distances_of_other_pairs_Å": {"Ca–Ca": 3.54}, "lowest_mixture_of_other_formulas": [{"formula": "CaCeN2", "space_group": "R-3m", "share_of_atoms": 0.667, "formation_energy_eV_per_atom": -1.522, "structure_is_by_analogy": true}, {"formula": "CaPuN2", "space_group": "R-3m", "share_of_atoms": 0.333, "formation_energy_eV_per_atom": -1.448, "structure_is_from": "Alexandria"}], "energy_above_that_mixture_meV_per_atom": 0}, "structure": {"cell": {"a": 6.14, "b": 10.638, "c": 6.046, "beta": 109.64}, "sites": [["Ca", "2a", 0, 0, 0], ["Ca", "4g", 0, 0.3334, 0], ["Ce", "4h", 0, 0.1678, 0.5], ["Pu", "2d", 0, 0.5, 0.5], ["N", "4i", 0.2489, 0, 0.7179], ["N", "8j", 0.2395, 0.3353, 0.7228]], "relaxed_in": "r²SCAN", "before_relaxation": {"source": "a calculated one from the Alexandria database", "space_group": "C2/m", "cell": {"a": 6.152, "b": 10.656, "c": 6.069, "beta": 109.75}, "sites": [["Ca", "2a", 0, 0, 0], ["Ca", "4g", 0, 0.3349, 0], ["Ce", "4h", 0, 0.1669, 0.5], ["Pu", "2d", 0, 0.5, 0.5], ["N", "4i", 0.2506, 0, 0.717], ["N", "8j", 0.2349, 0.3386, 0.7203]]}}, "notes_on_the_results": {"notes": ["Through its 6 N, each Ca shares edges with 6 Ca, 4 Ce and 2 Pu, and corners with 4 Ce and 2 Pu. Through its 6 N, Ce shares edges with 6 Ca, 3 Ce and 3 Pu, and corners with 6 Ca. Through its 6 N, Pu shares edges with 6 Ca and 6 Ce, and corners with 6 Ca.", "The magnetic order is undecided, since the lowest states are too close to rank with confidence.", "The gap depends on the order: in r²SCAN and on the same k-points, another state, with opposed spins and no net moment, has a gap that is 0.08 eV wider.", "The band gap is indirect, from the zone-boundary point k = (0, 1, 0) to a point near k = (0.13, 1, 0.37). Both edges of the gap belong to the majority spin. The least direct gap within one spin lies at the zone-boundary point k = (0, 1, 0). r²SCAN puts the filled 5f levels of plutonium too high and the empty ones too low, so the real gap may be much wider than r²SCAN's. Here k is in the reciprocal axes of the conventional cell.", "A run with spin–orbit coupling can settle in several states, so it was started both afresh and from the saved density of a run without the coupling. The start from the density gives the values with the coupling, since it ended 56 meV per Pu atom below the fresh start, which had a gap of 0.59 eV. These starts can't rule out a still lower state. Each run that read the density was on the DFT code, and its time includes a repeat of the run that saved it."]}, "run_times": {"relaxation_and_ground_state": ["The learned potential PET-OMat, first guess at the structure, which DFT may not use (12 atoms): 10 s on 4 vCPUs (Intel Xeon).", "r²SCAN single point, 2 runs (12 atoms, spin-polarised): 49 s (4×4×4 k-mesh, light settings) and 58 s (60 k-points) on 4 vCPUs (Intel Xeon).", "r²SCAN single point, 8 runs (spin-polarised): from 36 s (24 atoms, 32 k-points, light settings) to 1.7 min (24 atoms, 108 k-points) on 16 vCPUs (Intel Xeon), summing to 8.1 min.", "r²SCAN relaxation (12 atoms, 5×5×5 k-mesh, spin-polarised, 9 steps): 2.1 min on 16 vCPUs (Intel Xeon).", "r²SCAN single point with band energies, 2 runs (12 atoms, 6×6×6 k-mesh, spin-polarised): 52 s (bands at 31 k-points) and 70 s (bands at 212 k-points) on 16 vCPUs (Intel Xeon).", "r²SCAN single point with band energies (12 atoms, 4×4×4 k-mesh, bands at 16 k-points, spin-polarised): 56 s on 4 vCPUs (AMD EPYC).", "r²SCAN+SOC single point with band energies, 2 runs (12 atoms, 4×4×4 k-mesh): 3.5 min (with a search for the band edges over many further k-points) and 3.5 min (bands at 16 k-points) on 16 vCPUs.", "r²SCAN+SOC single point with band energies, 2 runs (12 atoms, 4×4×4 k-mesh): 5.0 min (bands at 16 k-points) and 15 min (with a search for the band edges over many further k-points) on 4 vCPUs (Intel Xeon).", "Together these used 6.7 vCPU-hours."]}}